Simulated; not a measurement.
{"material": "amorphous Sn₇₂In₂₈ oxide", "nominal_atomic_percent": {"In": 9.79, "O": 65.03, "Sn": 25.17}, "how_its_cells_were_made": "The learned potential PET-MAD-S 1.6 cooled 6 melts of about 102 atoms (starting temperature 3400 to 3800 K) at 76 to 84 K/ps, with its pressure corrected to DFT's, to 45% of their starting temperature, and then to 300 K in a few ps. VASP, in r²SCAN+rVV10 without spin, then relaxed each glass's atoms and volume at 0 K. Springs kept the hot anions from pairing. So fast a quench leaves more disorder than a real glass has, and the composition may really crystallise or unmix.", "cell": "Number 6 of 6. One cell's values scatter about the glass's.", "atoms_in_the_cell": {"In": 10, "O": 67, "Sn": 26}, "structure": {"method": "A learned potential's quench, last relaxed in r²SCAN+rVV10 by our DFT code.", "cubic_cell_side_angstrom": 10.967, "positions_angstrom": {"In": [[1.63, 7.26, 10.3], [7.07, 9.0, 1.0], [4.27, 8.02, 2.9], [10.84, 3.86, 0.57], [7.47, 7.56, 7.51], [8.77, 1.08, 1.63], [4.47, 2.08, 5.04], [0.09, 1.2, 4.05], [10.58, 2.93, 6.87], [0.41, 9.18, 2.16]], "O": [[0.65, 9.35, 10.64], [9.58, 8.09, 2.78], [5.66, 4.74, 0.71], [8.98, 1.88, 3.64], [6.28, 1.02, 4.59], [6.97, 4.49, 3.96], [9.5, 7.88, 6.2], [8.92, 8.48, 0.06], [6.77, 2.07, 1.82], [1.58, 2.11, 2.97], [7.66, 10.48, 2.34], [4.0, 3.19, 1.66], [1.67, 0.3, 5.46], [1.8, 4.83, 1.83], [3.81, 1.39, 6.85], [5.51, 6.92, 8.46], [0.02, 5.1, 7.15], [3.16, 5.51, 10.23], [10.09, 0.4, 9.58], [5.71, 9.25, 10.23], [8.07, 5.59, 7.78], [4.03, 0.87, 3.37], [7.54, 0.27, 10.33], [9.25, 2.5, 0.24], [2.37, 0.27, 9.4], [3.43, 3.96, 7.72], [5.82, 3.15, 6.49], [5.01, 0.43, 8.91], [0.69, 4.72, 9.78], [10.79, 10.16, 4.01], [4.75, 0.88, 0.68], [4.01, 2.78, 9.89], [0.28, 9.98, 7.7], [8.45, 3.35, 5.78], [7.18, 6.87, 5.57], [6.6, 2.8, 9.51], [6.46, 7.04, 0.56], [1.48, 2.38, 0.08], [3.09, 9.61, 6.96], [5.07, 5.83, 6.08], [3.22, 3.7, 4.7], [6.83, 7.72, 3.02], [7.56, 0.98, 7.58], [10.56, 3.93, 2.59], [1.66, 5.69, 4.82], [0.51, 7.19, 1.14], [10.74, 0.24, 1.55], [4.16, 8.36, 4.97], [1.26, 2.23, 8.0], [0.86, 8.32, 5.52], [3.63, 7.27, 0.97], [8.36, 9.19, 8.4], [4.6, 5.89, 2.96], [8.34, 9.94, 5.25], [3.31, 8.5, 9.66], [2.32, 8.99, 3.08], [9.38, 5.37, 10.74], [9.97, 0.95, 6.08], [0.17, 3.19, 4.93], [10.74, 7.28, 9.02], [9.6, 5.85, 4.55], [5.16, 9.61, 1.93], [2.73, 6.78, 7.15], [6.01, 9.15, 7.18], [2.43, 10.76, 0.92], [8.46, 5.46, 2.14], [9.48, 3.3, 8.57]], "Sn": [[3.94, 10.38, 10.39], [10.31, 9.78, 5.95], [5.6, 2.76, 0.33], [6.52, 5.78, 2.32], [10.1, 9.22, 9.36], [3.64, 5.19, 1.28], [5.0, 2.39, 8.16], [2.97, 1.52, 1.73], [2.1, 0.38, 7.44], [6.7, 10.37, 8.67], [1.45, 4.05, 3.62], [8.32, 7.96, 4.36], [5.86, 0.4, 2.64], [3.24, 5.15, 6.13], [0.78, 0.45, 10.73], [6.89, 4.86, 6.03], [4.36, 7.95, 7.01], [8.03, 1.15, 5.53], [2.27, 3.61, 9.31], [9.86, 5.37, 8.81], [9.0, 4.05, 3.83], [8.5, 1.81, 9.44], [0.07, 6.53, 5.77], [2.43, 9.42, 5.01], [9.51, 6.85, 1.12], [4.87, 7.26, 10.29]]}}, "density": {"method": "The volume that VASP's r²SCAN+rVV10 gave after the learned potential's quench.", "known_error": "It was 4% from the measured density (root mean square) in 45 oxide glasses and dense films.", "g_per_cm3": 6.68}, "thermal_conductivity": {"method": "Calculated by the harmonic theory of Allen and Feldman, in r²SCAN+rVV10 without spin, by our plane-wave PAW DFT code. That relaxed the cell's atoms again at its volume, to 0.003 eV/Å, and found its force constants by perturbation theory, at 500 eV and Γ. They were interpolated to 4×4×4 wavevectors, with the long-ranged forces of the Born charges. A mode's diffusivity sums its couplings to the others by the heat flux, and we gave that sum's delta function a Gaussian's standard deviation of 1.1 meV, which is four spacings of the lower half of the modes. The modes have Bose–Einstein statistics, and the structure is frozen at every temperature. Anharmonicity, the long free paths of sound waves, any electrons' heat and a film's interfaces are left out.", "known_error": "It usually reads low, and it failed its check on films. For about 55 bulk oxide glasses at room temperature, it gave a median 0.8 of the measured value, and 0.65 to 1.1 for eight in ten. About a quarter of those were measured as diffusivities, which we multiplied by our own heat capacities. For 19 oxide and nitride films the median was 0.8 too, but that range was 0.5 to 1.6, and it predicted the changes between one laboratory's films no better than assuming none. In–Zn and In–Ga–Zn oxides read 0.45 to 0.75, and no oxide of Hf or Zr could be checked. Other temperatures are nearly unchecked, and the cold values can be much lower still, as Si₃N₄'s was at 100 K.", "at_300_k_w_per_m_k": 0.797, "along_x_y_and_z_at_300_k_w_per_m_k": [0.804, 0.795, 0.793], "by_temperature_w_per_m_k": {"100 K": 0.428, "150 K": 0.572, "200 K": 0.674, "250 K": 0.746, "300 K": 0.797, "400 K": 0.86, "500 K": 0.894, "600 K": 0.914}}, "dielectric_response": {"method": "Perturbation theory in r²SCAN+rVV10 by our DFT code, on a shifted 2×2×2 mesh, with the ions' part from the harmonic modes at Γ. One soft mode can dominate that part in a cell.", "known_error": "These weren't themselves checked against measurements. In 356 oxide cells both constants were a median 2% above those of a method in VASP, whose static constant erred by about 25% against measured oxides. That one was 1.6 to 1.8 times too high for five of nine films with much La or Zr, and only 0.4 to 0.6 of the four highest measured constants, those of Nb₂O₅, SrTa₂O₆, LaLuO₃ and a bismuth borate.", "electronic_dielectric_constant": 4.37, "static_dielectric_constant": 17.6, "mean_born_charges_e": {"In": 3.39, "O": -2.1, "Sn": 4.1}}, "run_times": ["r²SCAN+rVV10 relaxation, perturbation theory with a field and Allen–Feldman sums in our DFT code (103 atoms): 769 s on 16 vCPUs (AMD EPYC)."]}